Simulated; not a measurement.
{"formula": "Rb2KCeF6", "space_group": "P2_1/c", "property": "Bader charges", "method": {"name": "r²SCAN+U (U = 1 eV on Ce), with Bader's analysis of the density", "program": "our DFT code", "known_error": "In our tests on over 100 crystals, our DFT code's and VASP's mean charges of an element differed by 0.01 e in the median, and by about 0.3 e at most, in perchlorates, where our DFT code's match a calculation with all the electrons."}, "notes": ["A Bader charge is not an oxidation state: in a salt it's usually smaller, and in an alloy it also counts how the atoms share the space.", "Our own script averages the atoms' charges, and gives any maximum of the density on a bond between two like atoms of a non-metal or metalloid to those atoms.", "The remaining notes are on the crystal's structure and ground state.", "In our tests on UO₂, CeO₂ and CeF₃, the gap in r²SCAN+U was about 1 to 3 eV too narrow (against the measured gaps in Chen and Kaltsoyannis, J. Phys. Chem. C 126, 11426, 2022; Lukens et al., Chemical Science, 2023; and Itoh et al., Journal of Luminescence, 2009).", "r²SCAN+U can choose the wrong magnetic order, or give one to a crystal that really has none."], "caution": "The crystal's structure or ground state is in some doubt; see the notes after the results.", "structure": {"cell": {"a": 6.595, "b": 6.8, "c": 11.34, "beta": 124.57}, "sites": [["Rb", "4e", 0.2283, 0.0509, 0.7464], ["K", "2a", 0, 0, 0], ["Ce", "2d", 0.5, 0, 0.5], ["F", "4e", 0.1717, 0.1897, 0.4503], ["F", "4e", 0.2489, 0.7279, 0.4354], ["F", "4e", 0.3745, 0.0491, 0.2671]], "relaxed_in": "r²SCAN+U (U = 1 eV on Ce)", "starting_structure": "a guess, made by putting other elements into another crystal's structure, and relaxing or resizing it with learned potentials"}, "values": {"mean_charges_e": {"Rb": 0.91, "K": 0.89, "Ce": 2.28, "F": -0.83}, "mean_basin_volumes_Å3": {"Rb": 27.4, "K": 19.6, "Ce": 18.3, "F": 19.1}}, "ground_state": {"method": "r²SCAN+U", "program": "our DFT code", "energy_above_hull_meV_per_atom": 24, "magnetic_order": "ferromagnetic", "kind_of_order_is_decided_in_this_method": false}, "notes_on_the_results": {"notes": ["The remaining notes are on the crystal's structure and ground state.", "The magnetic order is undecided, since the lowest states are too close to rank with confidence."]}, "run_times": {"this_property": ["Our DFT code, r²SCAN+U single point with Bader charges (20 atoms, 96 k-points, spin-polarised): 20 s on 16 vCPUs (AMD EPYC)."]}}